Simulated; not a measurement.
{"formula": "SrCu2Bi2", "space_group": "P2_1/m", "property": "optical response and colour of a metal", "method": {"name": "r²SCAN+rVV10", "program": "dft", "known_error": "In our tests on 21 metals, its reflectance near 633 nm missed the measured one by 4 percentage points in the median, but by 19 to 28 in copper, TiN and AuAl₂, and in an earlier test by 38 in VN."}, "notes": ["The spectrum is that of independent particles, without local fields or spin–orbit coupling. The free electrons' damping isn't calculated, but taken as 0.1 eV. The transitions between bands are smeared by 0.1 eV, and their lifetimes, which would smooth peaks and dips, are left out.", "A reflectance is a flat surface's at normal incidence, and the colour is that of its mirror reflection in daylight. They and ε are means over polarisations. The film is free-standing and has that mean ε, and the sunlight is AM1.5G. The sphere is far smaller than the wavelength, and a value for a range is a mean over photon energy. The dip is the lowest clear local minimum from 390 to 750 nm, and its place is only rough.", "r²SCAN+rVV10 puts the filled d bands of Cu too high, so any transitions from them begin too low, in a true metal by some tenths of an eV.", "The lowest plasmon is taken as the first energy at which ε₁ rises through zero with an ε₂ under 2, or under 5 if that zero is sharp. The strongest peak of energy loss can lie far higher. Over 8 eV ε₁ often grazes zero, so the plasmon can be many eV wide, and another zero could have counted. Its energy hasn't been tested against measurement."], "structure": {"cell": {"a": 4.762, "b": 4.584, "c": 11.006, "beta": 91.22}, "sites": [["Sr", "2e", 0.2236, 0.25, 0.2383], ["Cu", "2e", 0.2513, 0.25, 0.637], ["Cu", "2e", 0.8308, 0.25, 0.9992], ["Bi", "2e", 0.3084, 0.25, 0.8751], ["Bi", "2e", 0.7479, 0.25, 0.5019]], "relaxed_in": "r²SCAN+rVV10", "starting_structure": "a calculated one from the Alexandria database"}, "values": {"unscreened_plasma_energy_of_free_electrons_eV": 4.3, "least_unscreened_plasma_energy_over_polarisations_eV": 2.35, "polarisation_of_plasmon_and_onset": "in the direction in which the crystal conducts best", "lowest_plasmon_eV": 12.31, "interband_onset_eV": null, "reflectance_percent": {"450 nm": 48, "550 nm": 45, "633 nm": 44, "650 nm": 43}, "permittivity_at_633_nm": {"ε1": 7.1, "ε2": 15}, "dip_in_reflectance": {"wavelength_nm": 650, "reflectance_percent": 43}, "interband_ε2": {"0.5 eV": 47, "0.75 eV": 31, "1 eV": 14, "1.25 eV": 8.5, "1.5 eV": 9.5, "2 eV": 15, "3 eV": 16, "5 eV": 7.2}, "colour_CIELAB": {"L*": 73, "a*": 0, "b*": -3, "C*": 4}, "sunlight_absorbed_by_an_opaque_piece_percent": 47, "daylight_through_a_10_nm_film_percent": 28, "width_of_hyperbolic_range_eV": 0.26, "absorption_of_a_small_sphere_in_water_um2_per_um3": {"400 to 700 nm": 14, "700 to 1350 nm": 7.8}, "mean_interband_ε2_from_800_to_2500_nm": 20}, "ground_state": {"method": "r²SCAN+rVV10", "program": "dft", "energy_above_hull_meV_per_atom": 107, "magnetic_order": "none"}, "notes_on_the_results": {"notes": ["The free electrons' plasma energy is 4.30 eV (5.0 along a, 5.0 along b and 2.4 perpendicular to the ab plane). The plasmon is given for light polarised in the direction in which the crystal conducts best. That polarisation's ε₁ first rises through zero at 1.61 eV, but with an ε₂ of 14 that is too damped to count as a plasmon. The lowest zero that is sharp, or has little loss, is the plasmon at 12.31 eV.", "Up to 8 eV, the mean ε₂ of the transitions between bands has a local peak of 17 at 2.8 eV. For light polarised in the direction in which the crystal conducts best, the ε₂ of the transitions between bands is already over 1 at 0.3 eV, the lowest energy that is looked at, so no onset is given. A clear window, in which it stays under 1 just above the plasmon, is looked for only where the plasmon lies under 5 eV.", "At 633 nm, by axis, ε is 2.1 + 8.6i along b, 3.9 + 15i nearly perpendicular to the bc plane and 15 + 21i at 4° from c. Depending on the polarisation, the reflectance runs from 36 to 50%, a contrast of 14 points.", "The absorption of a small sphere of it in water has no strong, clear peak between 0.5 and 5 eV, but rises to 72 μm² per μm³ by 5 eV. The sphere's plasmon needs ε₁ near −3.5 and a small ε₂.", "From 1.13 eV to 1.39 eV the crystal is hyperbolic: ε₁ is negative for one polarisation and positive for another, and in both larger in size than ε₂. The loss matters least at 1.20 eV, where ε is −17 + 13i along b and 8.8 + 6.2i along c. Its lower end is set by the positive ε₁, and just beyond it ε is 6.6 + 6.9i along c. Its upper end is set by the negative ε₁, and just beyond it ε is −9.6 + 9.8i along b."]}, "run_times": {"this_property": ["r²SCAN+rVV10 single point with independent-particle optics (10 atoms, 252 k-points, 126-point k-mesh for the optics, 158 bands, k·p interpolation between the k-points): 43 s on 16 vCPUs (Intel Xeon)."]}}